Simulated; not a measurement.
{"formula": "Cr2GaN", "space_group": "P6_3/mmc", "property": "vacancy", "of": {"defect": "N vacancy", "charge": 0}, "method": {"name": "r²SCAN supercell, relaxed in a fixed cell", "program": "dft", "known_error": "In 25 pure metals the vacancy's energy was 0.3 eV from the measured one on average and up to 1.1 eV off; no alloy or metallic compound was checked, and of magnetic compounds only two oxides, whose O vacancies were 0.3 and 0.9 eV too high."}, "notes": ["The remaining notes are on the crystal's structure and ground state.", "r²SCAN can give a metal moments that are too large, or that the real one lacks, and can choose the wrong order."], "caution": "The crystal's structure or ground state is in some doubt; see the notes after the results.", "structure": {"cell": {"a": 2.881, "c": 12.941}, "sites": [["Cr", "4f", "1/3", "2/3", 0.5898], ["Ga", "2c", "1/3", "2/3", 0.25], ["N", "2a", 0, 0, 0]], "relaxed_in": "r²SCAN", "starting_structure": "a calculated one from the Materials Project"}, "values": {"formation_energy_with_its_atom_put_in_its_element_eV": null, "element_as": null, "change_of_net_moment_muB": null}, "ground_state": {"method": "r²SCAN", "program": "dft", "energy_above_hull_meV_per_atom": 32, "magnetic_order": "antiferromagnetic"}, "notes_on_the_results": {"notes": ["Its energy isn't settled. The crystal itself has a lower form, into which the defect lets it relax. With the atom put back, the supercell of 96 atoms relaxes to 6 meV per atom under the crystal, or 0.53 eV in all. There N has moved furthest, by 0.04 Å, and to within 0.1 Å the space group is Cmcm. In a metal, so small a gain may come from the sampling of k-points. In a supercell of 96 atoms that repeats every 9.7 Å, the calculation gave 2.49 eV for the vacancy, against N₂ molecules. The vacancy is set against the supercell relaxed without it, which lies 0.53 eV under the undistorted crystal. The cell's net moment changed by 1.29 μB. A lone vacancy's energy in this crystal may be very different, so nothing here counts as a value. A learned potential (PET-OMat) gave DFT its first guess.", "The remaining notes are on the crystal's structure and ground state.", "In its magnetic order, a distortion strains the crystal by up to 3.0% and shifts atoms by up to 0.06 Å, which is averaged out in the structure that is given."]}, "run_times": {"this_property": ["The learned potential PET-OMat, relaxations of a supercell with a vacancy (95 atoms, 1 defect position): 41 s on 16 vCPUs (AMD EPYC).", "r²SCAN relaxation in a fixed cell, 2 runs (3×3×3 k-mesh, spin-polarised): 6.7 min (96 atoms, 5 steps) and 11 min (95 atoms, 19 steps) on 16 vCPUs (AMD EPYC).", "r²SCAN single point, 4 runs (spin-polarised): from 29 s (16 atoms, 864 k-points) to 15 min (95 atoms, 3×3×3 k-mesh) on 16 vCPUs (AMD EPYC), summing to 38 min.", "r²SCAN single point (16 atoms, 162 k-points, spin-polarised): 25 s on 4 vCPUs (AMD EPYC).", "Together these used 15 vCPU-hours.", "Its runs, timed or not, include those on the perfect crystal, but not any shared ones behind its element's energy."]}}